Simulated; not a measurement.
{"formula": "Sm3ReO8", "space_group": "P2_1/c", "property": "band gap", "method": {"name": "HSE06, without phonons or spin–orbit coupling, but for the values that name the coupling", "program": "our DFT code", "known_error": "In our tests on 25 oxides of early transition metals to which it gave 2 to 4 eV, HSE06 missed the measured gap, mostly an edge of absorption, by 0.4 eV on average, and was usually too wide."}, "notes": ["Real 4f levels can lie within the gap, and absorb light below it.", "Coordinates of k are in the reciprocal axes of the conventional cell.", "The remaining notes are on the crystal's structure and ground state.", "Sm is calculated as trivalent, with its 4f electrons held in the core, so their moment and levels are left out. Its PAW file is pslibrary's, regenerated with an added f projector that was set by agreement with VASP.", "Sm's empty 4f level may really lie below the conduction band, and narrow the gap.", "The ground state's values with spin–orbit coupling are our DFT code's without it, plus the changes that VASP finds in r²SCAN, since our DFT code can't add it with our PAW files that hold 4f electrons in the core."], "caution": "The crystal's structure or ground state is in some doubt; see the notes after the results.", "structure": {"cell": {"a": 7.341, "b": 6.1, "c": 14.688, "beta": 110.89}, "sites": [["Sm", "4e", 0.0966, 0.2402, 0.2011], ["Sm", "4e", 0.1614, 0.2017, 0.446], ["Sm", "4e", 0.3955, 0.6876, 0.3338], ["Re", "4e", 0.321, 0.7451, 0.0906], ["O", "4e", 0.0915, 0.6983, 0.9825], ["O", "4e", 0.1462, 0.0285, 0.8407], ["O", "4e", 0.1698, 0.6522, 0.1689], ["O", "4e", 0.1859, 0.5287, 0.827], ["O", "4e", 0.2515, 0.0415, 0.0957], ["O", "4e", 0.3769, 0.0486, 0.5896], ["O", "4e", 0.4714, 0.2043, 0.7895], ["O", "4e", 0.4745, 0.699, 0.5211]], "relaxed_in": "r²SCAN", "starting_structure": "a measured one from the Crystallography Open Database"}, "values": {"band_gap_eV": 3.04, "gap_type": "indirect", "valence_top_at": "Γ", "conduction_bottom_at": "zone-boundary point k = (0.5, 0, 0)", "least_direct_gap_eV": 3.09, "least_direct_gap_at": "Γ", "band_gap_with_spin_orbit_eV": 2.97, "least_direct_gap_with_spin_orbit_eV": 2.97}, "ground_state": {"method": "r²SCAN", "program": "our DFT code", "energy_above_hull_meV_per_atom": 0, "band_gap_eV": 2.15, "band_gap_with_spin_orbit_eV": 2.07, "magnetic_order_without_4f_moments": "none"}, "notes_on_the_results": {"notes": ["The gap with spin–orbit coupling is HSE06's, less the 0.07 eV that the coupling takes from the gap in VASP's r²SCAN on this structure. That is only an estimate. The least direct gap with it is estimated in the same way. The coupling can't be added in our DFT code, since our PAW files with 4f electrons in the core are only scalar-relativistic.", "The remaining notes are on the crystal's structure and ground state.", "Learned potentials relaxed some other structures of this formula and put them higher, and DFT didn't calculate them, so one may still be lower."]}, "run_times": {"this_property": ["Our DFT code, HSE06 single point with band energies (48 atoms, 18 k-points, bands at 8 k-points): 11 min on 32 vCPUs (AMD EPYC)."]}}